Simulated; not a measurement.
{"formula": "NiSeO2", "space_group": "Pm", "property": "lattice thermal conductivity", "of": {"temperature_K": 300}, "method": {"name": "harmonic phonons by finite displacements in r²SCAN+U", "program": "Our DFT code for the forces and phonopy 4.13 for the interpolation, with our own scripts for the force constants and sums", "known_error": "In our tests of r²SCAN, 11 of 136 crystals with a measured structure had an imaginary mode, and in 7 crystals whose lowest mode was at 20i to 73i cm⁻¹, VASP's lay within 9 cm⁻¹ of it."}, "notes": ["The electrons are smeared by 0.15 eV, which weakens any anomaly that comes from the Fermi surface.", "r²SCAN can invent an imaginary mode in a magnetic metal: in our test it gave a stable ferromagnet (hcp Co) a large one, in two programs.", "The k-points can move a metal's low modes far: in our tests a denser mesh raised one by half in one metal, and made a large imaginary one real in another.", "Wavevectors q are in the reciprocal axes of the conventional cell.", "The remaining notes are on the crystal's structure and ground state.", "r²SCAN+U can choose the wrong magnetic order, or give one to a crystal that really has none."], "caution": "Some of these results are doubtful; see the notes after them.", "values": {"conductivity_W_per_m_K": null}, "structure": {"cell": {"a": 5.593, "b": 3.027, "c": 6.754, "beta": 110.89}, "sites": [["Ni", "1a", 0, 0, 0], ["Ni", "1b", 0.3822, 0.5, 0.3575], ["Se", "1a", 0.753, 0, 0.4288], ["Se", "1b", 0.4285, 0.5, 0.8339], ["O", "1a", 0.1626, 0, 0.3117], ["O", "1a", 0.9429, 0, 0.6882], ["O", "1b", 0.281, 0.5, 0.0241], ["O", "1b", 0.7481, 0.5, 0.9881]], "relaxed_in": "r²SCAN+U (U = 2.4 eV on Ni)", "starting_structure": "a calculated one from the Alexandria database"}, "ground_state": {"method": "r²SCAN+U", "program": "our DFT code", "energy_above_hull_meV_per_atom": 328, "magnetic_order": "antiferromagnetic"}, "notes_on_the_results": {"notes": ["No conductivity was calculated, since the Boltzmann equation needs every phonon to be real.", "The imaginary modes weren't calculated again with more k-points, although too few can make one where the bands are steep.", "There are imaginary modes at 4 of the 12 wavevectors that were calculated. The lowest calculated mode is 94i cm⁻¹ at q = (1/2, 1/4, −1/2). It has 58% of its kinetic energy on Se and 32% on Ni. Se moves furthest. So the crystal, as calculated, would distort at 0 K, unless zero-point motion prevents it. Heat can make such a structure stable, which harmonic phonons can't show.", "The remaining notes are on the crystal's structure and ground state.", "The crystal comes out as a metal with its U, which suits insulators: a U favours moments, and an order of charges or orbitals that would open a gap can be missed."]}, "run_times": {"this_property": ["Our DFT code, r²SCAN+U single point, 179 runs (spin-polarised): from 47 s (16 atoms, 480 k-points) to 8.7 min (64 atoms, 120 k-points) on 16 vCPUs, summing to 9.5 h.", "Our DFT code, r²SCAN+U single point, 2 runs (64 atoms, 120 k-points, spin-polarised): 2.3 to 2.8 min each on 32 vCPUs (AMD EPYC).", "phonopy, phonon spectrum and thermal properties from given force constants (8 atoms): 2 s on 4 vCPUs (AMD EPYC).", "phonopy, phonon density of states from given force constants (8 atoms): 1 s on 4 vCPUs (AMD EPYC).", "Together these used 154 vCPU-hours."]}}